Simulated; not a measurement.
{"material": "amorphous Be₀.₉Lu₀.₁O₀.₆₄N₀.₂₇ on GaN", "family": "amorphous insulators on GaN and silicon carbide", "design": {"channel": "GaN", "host": "Be", "guest": "Lu", "share": 0.1, "nitrogen": 0.3}, "what": "one periodic stack of amorphous Be₀.₉Lu₀.₁O₀.₆₄N₀.₂₇ and GaN(0001), with two interfaces", "formula": "Be72Ga120Lu8H18N144O57", "method": "Quenched from the melt with the learned potential PET-MAD, and partly relaxed in r²SCAN with the channel's inner planes held. The barriers use this stack's line-up, HSE06 edges for the channel, and dielectric-dependent PBE0 edges for the vibrating glass. The channel is two mirrored halves, whose backs are capped with hydrogen and face each other across a gap.", "check_against_measurements": {"summary": "Barriers for holes were compared with 18 photoemission values from three groups, mostly of simple oxides on GaN. A change of insulator within one group's values was 0.63 eV off, against 1.03 eV for predicting no change, but among the metal oxides alone it was hardly better than predicting no change. Barriers for electrons failed the same check (1.6 eV off, no better than no change), and oxynitrides, the interface's own dipole and the other properties are unchecked.", "properties": {"barrier for holes": {"bar": "missed, with an error in a change of 0.63 eV, where 0.5 was allowed and predicting no change gives 1.03", "least_change_taken_as_resolved": "0.65 eV"}}, "failed": {"barrier for electrons": "an error in a change of 1.63 eV, against a bar of 0.50 and 1.60 for predicting no change"}}, "known_limit": "Against 12 measured cases on GaN and SiC, ten of this method's conduction edges were within about 0.8 eV, as often high as low. MgO's was about 3 eV too low, and that of an oxide of Al and Ti 1.5 eV too high. So a change in the barrier for electrons between insulators was no better than predicting none.", "caveats": ["By our own rule, a cell is partly crystallised if its cations' strongest Bragg peak is over half a perfect crystal's. Glassy ones have 0.15 to 0.4 of it, and some lie between.", "The hybrid's gaps of these glasses can miss those of real films by about 2 eV either way. Silica's is 9.9 eV against a measured 8.9 (Afanas'ev and Stesmans, 2000), and MgO's barriers on GaN are 2.3 eV for holes and 0.1 for electrons, against a measured 1.2 and 2.8 (Supardan and colleagues, 2019)."], "quench_ps": 14.7, "partly_crystallised": false, "strongest_bragg_peak_of_the_cations": 0.145, "barriers_ev": {"electrons": 2.093, "holes": 0.488}, "r2scan_gap_at_one_k_point_ev": 1.703, "largest_force_left_ev_angstrom": 0.194, "structure_from_learned_potential": {"lattice_angstrom": [[9.567, 5.524, 0.0], [-9.567, 5.524, 0.0], [0.0, 0.0, 44.633]], "sites_fractional": [["Ga", 0.0079, 0.5007, 0.6276], ["Ga", 0.1685, 0.8379, 0.6281], ["Ga", 0.9872, 0.9911, 0.6301], ["Ga", 0.173, 0.3318, 0.6268], ["Ga", 0.3325, 0.6671, 0.6311], ["Ga", 0.3293, 0.1608, 0.6287], ["Ga", 0.5025, 0.4902, 0.6281], ["Ga", 0.6588, 0.8179, 0.6291], ["Ga", 0.509, 0.0034, 0.6321], ["Ga", 0.6727, 0.3317, 0.6295], ["Ga", 0.8377, 0.6639, 0.6252], ["Ga", 0.8368, 0.168, 0.6267], ["N", 0.169, 0.6702, 0.6149], ["N", 0.3394, 0.9995, 0.6155], ["N", 0.1607, 0.1584, 0.6151], ["N", 0.3388, 0.5021, 0.6154], ["N", 0.4976, 0.8318, 0.6155], ["N", 0.5005, 0.3237, 0.6145], ["N", 0.6676, 0.6564, 0.613], ["N", 0.8247, 0.9928, 0.6142], ["N", 0.6694, 0.1668, 0.6137], ["N", 0.8379, 0.4956, 0.6131], ["N", 0.0015, 0.8358, 0.6136], ["N", 0.0072, 0.3347, 0.6129], ["Ga", 0.1674, 0.6673, 0.5706], ["Ga", 0.3352, 0.0002, 0.5711], ["Ga", 0.1654, 0.1649, 0.5706], ["Ga", 0.3346, 0.5015, 0.5708], ["Ga", 0.4996, 0.8339, 0.5715], ["Ga", 0.5006, 0.3319, 0.5706], ["Ga", 0.6665, 0.6657, 0.5698], ["Ga", 0.8321, 0.9986, 0.5706], ["Ga", 0.6663, 0.1663, 0.5705], ["Ga", 0.8335, 0.4985, 0.5699], ["Ga", 0.0005, 0.8344, 0.57], ["Ga", 0.0005, 0.3336, 0.5696], ["N", 0.0, 0.5, 0.5561], ["N", 0.1667, 0.8333, 0.5561], ["N", 0.0, 0.0, 0.5561], ["N", 0.1667, 0.3333, 0.5561], ["N", 0.3333, 0.6667, 0.5561], ["N", 0.3333, 0.1667, 0.5561], ["N", 0.5, 0.5, 0.5561], ["N", 0.6667, 0.8333, 0.5561], ["N", 0.5, 0.0, 0.5561], ["N", 0.6667, 0.3333, 0.5561], ["N", 0.8333, 0.6667, 0.5561], ["N", 0.8333, 0.1667, 0.5561], ["Ga", 0.0, 0.5, 0.5122], ["Ga", 0.1667, 0.8333, 0.5122], ["Ga", 0.0, 0.0, 0.5122], ["Ga", 0.1667, 0.3333, 0.5122], ["Ga", 0.3333, 0.6667, 0.5122], ["Ga", 0.3333, 0.1667, 0.5122], ["Ga", 0.5, 0.5, 0.5122], ["Ga", 0.6667, 0.8333, 0.5122], ["Ga", 0.5, 0.0, 0.5122], ["Ga", 0.6667, 0.3333, 0.5122], ["Ga", 0.8333, 0.6667, 0.5122], ["Ga", 0.8333, 0.1667, 0.5122], ["N", 0.1667, 0.6667, 0.4979], ["N", 0.3333, 1.0, 0.4979], ["N", 0.1667, 0.1667, 0.4979], ["N", 0.3333, 0.5, 0.4979], ["N", 0.5, 0.8333, 0.4979], ["N", 0.5, 0.3333, 0.4979], ["N", 0.6667, 0.6667, 0.4979], ["N", 0.8333, 1.0, 0.4979], ["N", 0.6667, 0.1667, 0.4979], ["N", 0.8333, 0.5, 0.4979], ["N", 0.0, 0.8333, 0.4979], ["N", 1.0, 0.3333, 0.4979], ["Ga", 0.1667, 0.6667, 0.4541], ["Ga", 0.3333, 1.0, 0.4541], ["Ga", 0.1667, 0.1667, 0.4541], ["Ga", 0.3333, 0.5, 0.4541], ["Ga", 0.5, 0.8333, 0.4541], ["Ga", 0.5, 0.3333, 0.4541], ["Ga", 0.6667, 0.6667, 0.4541], ["Ga", 0.8333, 1.0, 0.4541], ["Ga", 0.6667, 0.1667, 0.4541], ["Ga", 0.8333, 0.5, 0.4541], ["Ga", 0.0, 0.8333, 0.4541], ["Ga", 1.0, 0.3333, 0.4541], ["N", 0.0, 0.5, 0.4397], ["N", 0.1667, 0.8333, 0.4397], ["N", 0.0, 0.0, 0.4397], ["N", 0.1667, 0.3333, 0.4397], ["N", 0.3333, 0.6667, 0.4397], ["N", 0.3333, 0.1667, 0.4397], ["N", 0.5, 0.5, 0.4397], ["N", 0.6667, 0.8333, 0.4397], ["N", 0.5, 0.0, 0.4397], ["N", 0.6667, 0.3333, 0.4397], ["N", 0.8333, 0.6667, 0.4397], ["N", 0.8333, 0.1667, 0.4397], ["Ga", 0.0, 0.5, 0.3959], ["Ga", 0.1667, 0.8333, 0.3959], ["Ga", 0.0, 0.0, 0.3959], ["Ga", 0.1667, 0.3333, 0.3959], ["Ga", 0.3333, 0.6667, 0.3959], ["Ga", 0.3333, 0.1667, 0.3959], ["Ga", 0.5, 0.5, 0.3959], ["Ga", 0.6667, 0.8333, 0.3959], ["Ga", 0.5, 0.0, 0.3959], ["Ga", 0.6667, 0.3333, 0.3959], ["Ga", 0.8333, 0.6667, 0.3959], ["Ga", 0.8333, 0.1667, 0.3959], ["N", 0.1667, 0.6667, 0.3815], ["N", 0.3333, 1.0, 0.3815], ["N", 0.1667, 0.1667, 0.3815], ["N", 0.3333, 0.5, 0.3815], ["N", 0.5, 0.8333, 0.3815], ["N", 0.5, 0.3333, 0.3815], ["N", 0.6667, 0.6667, 0.3815], ["N", 0.8333, 1.0, 0.3815], ["N", 0.6667, 0.1667, 0.3815], ["N", 0.8333, 0.5, 0.3815], ["N", 0.0, 0.8333, 0.3815], ["N", 1.0, 0.3333, 0.3815], ["H", 0.3333, 1.0, 0.3587], ["H", 0.1667, 0.1667, 0.3587], ["H", 0.3333, 0.5, 0.3587], ["H", 0.5, 0.8333, 0.3587], ["H", 0.6667, 0.6667, 0.3587], ["H", 0.6667, 0.1667, 0.3587], ["H", 0.8333, 0.5, 0.3587], ["H", 0.0, 0.8333, 0.3587], ["H", 1.0, 0.3333, 0.3587], ["Ga", 0.007, 0.5038, 0.9992], ["Ga", 0.1771, 0.8378, 0.9992], ["Ga", 0.0121, 0.0056, 0.0016], ["Ga", 0.1639, 0.3302, 0.9975], ["Ga", 0.3358, 0.6663, 0.0063], ["Ga", 0.3367, 0.1726, 0.0012], ["Ga", 0.501, 0.5034, 0.9989], ["Ga", 0.6743, 0.8404, 0.9969], ["Ga", 0.5025, 0.9983, 0.0026], ["Ga", 0.665, 0.3311, 0.0002], ["Ga", 0.8434, 0.6763, 0.0003], ["Ga", 0.8398, 0.1732, 0.9993], ["N", 0.172, 0.6713, 0.0154], ["N", 0.3373, 0.0046, 0.0148], ["N", 0.1729, 0.1734, 0.0159], ["N", 0.3323, 0.4976, 0.0141], ["N", 0.5051, 0.8312, 0.0153], ["N", 0.505, 0.3398, 0.0142], ["N", 0.671, 0.6712, 0.0128], ["N", 0.8405, 0.0041, 0.0135], ["N", 0.6705, 0.169, 0.0153], ["N", 0.8343, 0.5016, 0.0124], ["N", 0.0113, 0.8367, 0.015], ["N", 0.0033, 0.3369, 0.0147], ["Ga", 0.166, 0.6672, 0.0591], ["Ga", 0.333, 0.0003, 0.0584], ["Ga", 0.1674, 0.1679, 0.0587], ["Ga", 0.3326, 0.4975, 0.0584], ["Ga", 0.5021, 0.8339, 0.0592], ["Ga", 0.501, 0.3344, 0.0582], ["Ga", 0.6671, 0.6678, 0.0572], ["Ga", 0.8341, 0.0006, 0.0575], ["Ga", 0.6682, 0.1677, 0.0586], ["Ga", 0.8333, 0.5001, 0.0574], ["Ga", 0.0017, 0.8338, 0.0584], ["Ga", 0.0007, 0.3334, 0.0579], ["N", 0.0, 0.5, 0.0725], ["N", 0.1667, 0.8333, 0.0725], ["N", 0.0, 0.0, 0.0725], ["N", 0.1667, 0.3333, 0.0725], ["N", 0.3333, 0.6667, 0.0725], ["N", 0.3333, 0.1667, 0.0725], ["N", 0.5, 0.5, 0.0725], ["N", 0.6667, 0.8333, 0.0725], ["N", 0.5, 0.0, 0.0725], ["N", 0.6667, 0.3333, 0.0725], ["N", 0.8333, 0.6667, 0.0725], ["N", 0.8333, 0.1667, 0.0725], ["Ga", 0.0, 0.5, 0.1164], ["Ga", 0.1667, 0.8333, 0.1164], ["Ga", 0.0, 0.0, 0.1164], ["Ga", 0.1667, 0.3333, 0.1164], ["Ga", 0.3333, 0.6667, 0.1164], ["Ga", 0.3333, 0.1667, 0.1164], ["Ga", 0.5, 0.5, 0.1164], ["Ga", 0.6667, 0.8333, 0.1164], ["Ga", 0.5, 0.0, 0.1164], ["Ga", 0.6667, 0.3333, 0.1164], ["Ga", 0.8333, 0.6667, 0.1164], ["Ga", 0.8333, 0.1667, 0.1164], ["N", 0.1667, 0.6667, 0.1307], ["N", 0.3333, 1.0, 0.1307], ["N", 0.1667, 0.1667, 0.1307], ["N", 0.3333, 0.5, 0.1307], ["N", 0.5, 0.8333, 0.1307], ["N", 0.5, 0.3333, 0.1307], ["N", 0.6667, 0.6667, 0.1307], ["N", 0.8333, 1.0, 0.1307], ["N", 0.6667, 0.1667, 0.1307], ["N", 0.8333, 0.5, 0.1307], ["N", 0.0, 0.8333, 0.1307], ["N", 1.0, 0.3333, 0.1307], ["Ga", 0.1667, 0.6667, 0.1746], ["Ga", 0.3333, 1.0, 0.1746], ["Ga", 0.1667, 0.1667, 0.1746], ["Ga", 0.3333, 0.5, 0.1746], ["Ga", 0.5, 0.8333, 0.1746], ["Ga", 0.5, 0.3333, 0.1746], ["Ga", 0.6667, 0.6667, 0.1746], ["Ga", 0.8333, 1.0, 0.1746], ["Ga", 0.6667, 0.1667, 0.1746], ["Ga", 0.8333, 0.5, 0.1746], ["Ga", 0.0, 0.8333, 0.1746], ["Ga", 1.0, 0.3333, 0.1746], ["N", 0.0, 0.5, 0.1889], ["N", 0.1667, 0.8333, 0.1889], ["N", 0.0, 0.0, 0.1889], ["N", 0.1667, 0.3333, 0.1889], ["N", 0.3333, 0.6667, 0.1889], ["N", 0.3333, 0.1667, 0.1889], ["N", 0.5, 0.5, 0.1889], ["N", 0.6667, 0.8333, 0.1889], ["N", 0.5, 0.0, 0.1889], ["N", 0.6667, 0.3333, 0.1889], ["N", 0.8333, 0.6667, 0.1889], ["N", 0.8333, 0.1667, 0.1889], ["Ga", 0.0, 0.5, 0.2328], ["Ga", 0.1667, 0.8333, 0.2328], ["Ga", 0.0, 0.0, 0.2328], ["Ga", 0.1667, 0.3333, 0.2328], ["Ga", 0.3333, 0.6667, 0.2328], ["Ga", 0.3333, 0.1667, 0.2328], ["Ga", 0.5, 0.5, 0.2328], ["Ga", 0.6667, 0.8333, 0.2328], ["Ga", 0.5, 0.0, 0.2328], ["Ga", 0.6667, 0.3333, 0.2328], ["Ga", 0.8333, 0.6667, 0.2328], ["Ga", 0.8333, 0.1667, 0.2328], ["N", 0.1667, 0.6667, 0.2471], ["N", 0.3333, 1.0, 0.2471], ["N", 0.1667, 0.1667, 0.2471], ["N", 0.3333, 0.5, 0.2471], ["N", 0.5, 0.8333, 0.2471], ["N", 0.5, 0.3333, 0.2471], ["N", 0.6667, 0.6667, 0.2471], ["N", 0.8333, 1.0, 0.2471], ["N", 0.6667, 0.1667, 0.2471], ["N", 0.8333, 0.5, 0.2471], ["N", 0.0, 0.8333, 0.2471], ["N", 1.0, 0.3333, 0.2471], ["H", 0.3333, 1.0, 0.27], ["H", 0.1667, 0.1667, 0.27], ["H", 0.3333, 0.5, 0.27], ["H", 0.5, 0.8333, 0.27], ["H", 0.6667, 0.6667, 0.27], ["H", 0.6667, 0.1667, 0.27], ["H", 0.8333, 0.5, 0.27], ["H", 0.0, 0.8333, 0.27], ["H", 1.0, 0.3333, 0.27], ["O", 0.0617, 0.665, 0.9077], ["O", 0.0193, 0.36, 0.9124], ["O", 0.1559, 0.3377, 0.6686], ["Be", 0.7358, 0.9232, 0.7344], ["O", 0.7884, 0.5537, 0.9072], ["O", 0.1914, 0.1443, 0.9086], ["O", 0.0354, 0.1515, 0.7111], ["Be", 0.8631, 0.6035, 0.7269], ["Be", 0.7936, 0.7222, 0.7867], ["Be", 0.2034, 0.0384, 0.8358], ["Lu", 0.6159, 0.2764, 0.7776], ["O", 0.1563, 0.868, 0.6697], ["O", 0.9161, 0.0671, 0.9191], ["Be", 0.3975, 0.4717, 0.7294], ["Be", 0.268, 0.0597, 0.8993], ["Be", 0.5475, 0.8841, 0.9449], ["O", 0.7114, 0.5355, 0.7201], ["O", 0.2762, 0.0475, 0.8651], ["Be", 0.8659, 0.5037, 0.6703], ["Be", 0.7738, 0.8521, 0.6869], ["O", 0.3942, 0.336, 0.8589], ["Be", 0.9424, 0.7103, 0.899], ["Be", 0.015, 0.8259, 0.7931], ["Be", 0.9863, 0.2283, 0.9367], ["Be", 0.1141, 0.1606, 0.7964], ["Be", 0.982, 0.6924, 0.8346], ["O", 0.9969, 0.8672, 0.9117], ["Be", 0.3523, 0.69, 0.9118], ["Be", 0.7753, 0.1552, 0.7458], ["Lu", 0.0167, 0.3567, 0.8046], ["N", 0.8704, 0.6395, 0.8039], ["Be", 0.9872, 0.8714, 0.9459], ["N", 0.8201, 0.1737, 0.9559], ["O", 0.3652, 0.4441, 0.7631], ["Be", 0.9415, 0.1115, 0.8433], ["O", 0.5128, 0.6026, 0.7157], ["O", 0.7465, 0.9869, 0.7008], ["Be", 0.0151, 0.0167, 0.9013], ["Be", 0.2618, 0.6828, 0.8469], ["Be", 0.7345, 0.6933, 0.8667], ["O", 0.6697, 0.421, 0.8488], ["Be", 0.2618, 0.9207, 0.7526], ["Be", 0.2832, 0.2972, 0.8893], ["Be", 0.1898, 0.1688, 0.9466], ["Lu", 0.0108, 0.941, 0.7378], ["Be", 0.1969, 0.8122, 0.8332], ["Be", 0.9848, 0.8782, 0.8513], ["O", 0.6486, 0.646, 0.7678], ["Be", 0.2515, 0.0076, 0.687], ["Be", 0.0108, 0.2827, 0.882], ["N", 0.9088, 0.8829, 0.7807], ["Be", 0.359, 0.725, 0.7976], ["N", 0.6249, 0.7537, 0.669], ["Be", 0.4644, 0.186, 0.9433], ["O", 0.4712, 0.8444, 0.9126], ["Be", 0.2573, 0.4702, 0.8859], ["O", 0.1647, 0.3232, 0.8697], ["O", 0.4961, 0.4489, 0.6695], ["N", 0.4037, 0.0665, 0.9156], ["Be", 0.3918, 0.1551, 0.7318], ["O", 0.2692, 0.6202, 0.8803], ["O", 0.5069, 0.3926, 0.8035], ["Be", 0.6694, 0.6512, 0.7312], ["Be", 0.8843, 0.5277, 0.7845], ["N", 0.7171, 0.3529, 0.6727], ["Be", 0.0189, 0.3423, 0.6705], ["O", 0.3428, 0.1912, 0.9598], ["Be", 0.3999, 0.9732, 0.804], ["O", 0.3849, 0.2084, 0.7638], ["Be", 0.1177, 0.6295, 0.8805], ["Be", 0.7403, 0.5637, 0.8282], ["Be", 0.0093, 0.7641, 0.6819], ["O", 0.9912, 0.741, 0.7159], ["N", 0.0503, 0.3689, 0.7545], ["Be", 0.8896, 0.0194, 0.7848], ["O", 0.0621, 0.0159, 0.9615], ["O", 0.1344, 0.1678, 0.7615], ["O", 0.3066, 0.6724, 0.6728], ["Lu", 0.4986, 0.8115, 0.6983], ["O", 0.9316, 0.5457, 0.7497], ["N", 0.0071, 0.4859, 0.6736], ["O", 0.3859, 0.9316, 0.7703], ["Be", 0.1623, 0.5364, 0.7518], ["O", 0.1753, 0.6414, 0.7251], ["Be", 0.6553, 0.1405, 0.9565], ["O", 0.303, 0.1526, 0.6708], ["O", 0.6159, 0.8563, 0.8419], ["Lu", 0.7334, 0.9551, 0.8815], ["O", 0.7233, 0.3045, 0.8894], ["Be", 0.2905, 0.2776, 0.7531], ["O", 0.3095, 0.3223, 0.715], ["Be", 0.0759, 0.6963, 0.7395], ["N", 0.1028, 0.6496, 0.8455], ["Lu", 0.8496, 0.4004, 0.9306], ["Be", 0.5493, 0.5971, 0.6822], ["Be", 0.7097, 0.0749, 0.6803], ["N", 0.5725, 0.8498, 0.7467], ["O", 0.23, 0.4073, 0.8158], ["O", 0.3493, 0.4405, 0.9066], ["N", 0.5085, 0.9929, 0.9608], ["N", 0.4657, 0.6605, 0.7992], ["O", 0.2635, 0.0064, 0.723], ["O", 0.4874, 0.5168, 0.9579], ["O", 0.9594, 0.9951, 0.8635], ["Be", 0.1641, 0.6035, 0.6902], ["O", 0.8263, 0.3741, 0.7927], ["Be", 0.5764, 0.189, 0.6861], ["Be", 0.4819, 0.9871, 0.8996], ["O", 0.6328, 0.2761, 0.9564], ["Be", 0.131, 0.4613, 0.9432], ["Be", 0.8055, 0.0192, 0.9454], ["Be", 0.5337, 0.9592, 0.7593], ["Be", 0.7352, 0.4451, 0.8808], ["Be", 0.7387, 0.1913, 0.8715], ["O", 0.8826, 0.6502, 0.665], ["Be", 0.2581, 0.3188, 0.8389], ["Be", 0.3368, 0.4652, 0.9409], ["N", 0.0979, 0.8793, 0.826], ["Be", 0.8313, 0.3106, 0.6881], ["N", 0.6775, 0.86, 0.9538], ["N", 0.5488, 0.0326, 0.6748], ["O", 0.8536, 0.0697, 0.7531], ["Be", 0.0266, 0.2108, 0.7447], ["O", 0.2074, 0.8293, 0.9569], ["O", 0.2353, 0.1731, 0.8171], ["Be", 0.3573, 0.9506, 0.9445], ["Be", 0.1717, 0.2618, 0.696], ["N", 0.9711, 0.1422, 0.8086], ["N", 0.0316, 0.5252, 0.9582], ["Be", 0.5186, 0.9157, 0.8452], ["Be", 0.9127, 0.0852, 0.6872], ["O", 0.7008, 0.7548, 0.8935], ["N", 0.8663, 0.1964, 0.6694], ["O", 0.8127, 0.2815, 0.7235], ["N", 0.3605, 0.8348, 0.8266], ["O", 0.2271, 0.6016, 0.7823], ["Be", 0.4099, 0.2963, 0.6892], ["Lu", 0.4973, 0.1913, 0.8623], ["O", 0.8689, 0.7287, 0.9601], ["Be", 0.6425, 0.3986, 0.7009], ["O", 0.7883, 0.8125, 0.7218], ["Be", 0.931, 0.3972, 0.7427], ["O", 0.9275, 0.9582, 0.6708], ["Be", 0.3108, 0.5164, 0.791], ["Be", 0.3826, 0.2282, 0.8], ["Be", 0.5325, 0.448, 0.8401], ["O", 0.6409, 0.1137, 0.763], ["Be", 0.1063, 0.6778, 0.9423], ["O", 0.4614, 0.1339, 0.8127], ["Be", 0.5616, 0.736, 0.7699], ["N", 0.5797, 0.0449, 0.8697], ["N", 0.6391, 0.622, 0.8381], ["Be", 0.5728, 0.7131, 0.8276], ["N", 0.5119, 0.2513, 0.7099], ["O", 0.8979, 0.7223, 0.8629], ["Be", 0.508, 0.5226, 0.7856], ["N", 0.8738, 0.1844, 0.8634], ["N", 0.1571, 0.3158, 0.955], ["O", 0.2912, 0.5915, 0.9388], ["Lu", 0.6782, 0.6645, 0.9352], ["O", 0.1131, 0.8236, 0.7641]]}, "structure_after_r2scan": {"lattice_angstrom": [[9.567, 5.524, 0.0], [-9.567, 5.524, 0.0], [0.0, 0.0, 44.633]], "sites_fractional": [["Ga", 0.0046, 0.5006, 0.628], ["Ga", 0.1656, 0.8373, 0.6277], ["Ga", 0.9833, 0.9904, 0.6304], ["Ga", 0.1697, 0.3315, 0.6274], ["Ga", 0.3293, 0.6664, 0.6311], ["Ga", 0.3272, 0.1605, 0.6286], ["Ga", 0.5016, 0.4903, 0.6289], ["Ga", 0.6549, 0.8166, 0.6296], ["Ga", 0.5053, 0.0037, 0.6323], ["Ga", 0.6694, 0.3311, 0.6295], ["Ga", 0.8349, 0.6639, 0.6249], ["Ga", 0.8334, 0.1678, 0.6272], ["N", 0.166, 0.6693, 0.6146], ["N", 0.3363, 0.9993, 0.6152], ["N", 0.1579, 0.1584, 0.6154], ["N", 0.3372, 0.5009, 0.6159], ["N", 0.4945, 0.8317, 0.6156], ["N", 0.4978, 0.3242, 0.6146], ["N", 0.6647, 0.656, 0.6131], ["N", 0.8215, 0.9929, 0.6144], ["N", 0.6667, 0.1666, 0.6138], ["N", 0.8351, 0.4952, 0.613], ["N", 0.9986, 0.8358, 0.6134], ["N", 0.0046, 0.3345, 0.6132], ["Ga", 0.1669, 0.6671, 0.5707], ["Ga", 0.3351, 0.0002, 0.5711], ["Ga", 0.1649, 0.1648, 0.5709], ["Ga", 0.3345, 0.5012, 0.5712], ["Ga", 0.4992, 0.8339, 0.5717], ["Ga", 0.5003, 0.3322, 0.5707], ["Ga", 0.6661, 0.6656, 0.57], ["Ga", 0.8315, 0.9987, 0.5708], ["Ga", 0.666, 0.1664, 0.5706], ["Ga", 0.8333, 0.4984, 0.5699], ["Ga", 0.0003, 0.8347, 0.57], ["Ga", 0.0003, 0.3335, 0.5699], ["N", 0.0, 0.5, 0.5561], ["N", 0.1667, 0.8333, 0.5561], ["N", 0.0, 0.0, 0.5561], ["N", 0.1667, 0.3333, 0.5561], ["N", 0.3333, 0.6667, 0.5561], ["N", 0.3333, 0.1667, 0.5561], ["N", 0.5, 0.5, 0.5561], ["N", 0.6667, 0.8333, 0.5561], ["N", 0.5, 0.0, 0.5561], ["N", 0.6667, 0.3333, 0.5561], ["N", 0.8333, 0.6667, 0.5561], ["N", 0.8333, 0.1667, 0.5561], ["Ga", 0.0, 0.5, 0.5122], ["Ga", 0.1667, 0.8333, 0.5122], ["Ga", 0.0, 0.0, 0.5122], ["Ga", 0.1667, 0.3333, 0.5122], ["Ga", 0.3333, 0.6667, 0.5122], ["Ga", 0.3333, 0.1667, 0.5122], ["Ga", 0.5, 0.5, 0.5122], ["Ga", 0.6667, 0.8333, 0.5122], ["Ga", 0.5, 0.0, 0.5122], ["Ga", 0.6667, 0.3333, 0.5122], ["Ga", 0.8333, 0.6667, 0.5122], ["Ga", 0.8333, 0.1667, 0.5122], ["N", 0.1667, 0.6667, 0.4979], ["N", 0.3333, 1.0, 0.4979], ["N", 0.1667, 0.1667, 0.4979], ["N", 0.3333, 0.5, 0.4979], ["N", 0.5, 0.8333, 0.4979], ["N", 0.5, 0.3333, 0.4979], ["N", 0.6667, 0.6667, 0.4979], ["N", 0.8333, 1.0, 0.4979], ["N", 0.6667, 0.1667, 0.4979], ["N", 0.8333, 0.5, 0.4979], ["N", 0.0, 0.8333, 0.4979], ["N", 1.0, 0.3333, 0.4979], ["Ga", 0.1667, 0.6667, 0.4541], ["Ga", 0.3333, 1.0, 0.4541], ["Ga", 0.1667, 0.1667, 0.4541], ["Ga", 0.3333, 0.5, 0.4541], ["Ga", 0.5, 0.8333, 0.4541], ["Ga", 0.5, 0.3333, 0.4541], ["Ga", 0.6667, 0.6667, 0.4541], ["Ga", 0.8333, 1.0, 0.4541], ["Ga", 0.6667, 0.1667, 0.4541], ["Ga", 0.8333, 0.5, 0.4541], ["Ga", 0.0, 0.8333, 0.4541], ["Ga", 1.0, 0.3333, 0.4541], ["N", 0.0, 0.5, 0.4397], ["N", 0.1667, 0.8333, 0.4397], ["N", 0.0, 0.0, 0.4397], ["N", 0.1667, 0.3333, 0.4397], ["N", 0.3333, 0.6667, 0.4397], ["N", 0.3333, 0.1667, 0.4397], ["N", 0.5, 0.5, 0.4397], ["N", 0.6667, 0.8333, 0.4397], ["N", 0.5, 0.0, 0.4397], ["N", 0.6667, 0.3333, 0.4397], ["N", 0.8333, 0.6667, 0.4397], ["N", 0.8333, 0.1667, 0.4397], ["Ga", 0.0, 0.5, 0.3959], ["Ga", 0.1667, 0.8333, 0.3959], ["Ga", 0.0, 0.0, 0.3959], ["Ga", 0.1667, 0.3333, 0.3959], ["Ga", 0.3333, 0.6667, 0.3959], ["Ga", 0.3333, 0.1667, 0.3959], ["Ga", 0.5, 0.5, 0.3959], ["Ga", 0.6667, 0.8333, 0.3959], ["Ga", 0.5, 0.0, 0.3959], ["Ga", 0.6667, 0.3333, 0.3959], ["Ga", 0.8333, 0.6667, 0.3959], ["Ga", 0.8333, 0.1667, 0.3959], ["N", 0.1667, 0.6667, 0.3815], ["N", 0.3333, 1.0, 0.3815], ["N", 0.1667, 0.1667, 0.3815], ["N", 0.3333, 0.5, 0.3815], ["N", 0.5, 0.8333, 0.3815], ["N", 0.5, 0.3333, 0.3815], ["N", 0.6667, 0.6667, 0.3815], ["N", 0.8333, 1.0, 0.3815], ["N", 0.6667, 0.1667, 0.3815], ["N", 0.8333, 0.5, 0.3815], ["N", 0.0, 0.8333, 0.3815], ["N", 1.0, 0.3333, 0.3815], ["H", 0.3333, 1.0, 0.3587], ["H", 0.1667, 0.1667, 0.3587], ["H", 0.3333, 0.5, 0.3587], ["H", 0.5, 0.8333, 0.3587], ["H", 0.6667, 0.6667, 0.3587], ["H", 0.6667, 0.1667, 0.3587], ["H", 0.8333, 0.5, 0.3587], ["H", 0.0, 0.8333, 0.3587], ["H", 1.0, 0.3333, 0.3587], ["Ga", 0.0042, 0.5038, 0.999], ["Ga", 0.1738, 0.8372, 0.9992], ["Ga", 0.0099, 0.0053, 0.0013], ["Ga", 0.1609, 0.3297, 0.9971], ["Ga", 0.3326, 0.6655, 0.005], ["Ga", 0.3337, 0.1731, 0.0008], ["Ga", 0.4983, 0.5039, 0.9984], ["Ga", 0.6716, 0.8409, 0.9963], ["Ga", 0.499, 0.9976, 0.0022], ["Ga", 0.6615, 0.3309, 0.0001], ["Ga", 0.8399, 0.6762, 0.0002], ["Ga", 0.8371, 0.1736, 0.999], ["N", 0.1699, 0.6715, 0.0153], ["N", 0.3343, 0.0049, 0.0146], ["N", 0.1703, 0.1731, 0.0157], ["N", 0.3298, 0.4975, 0.0138], ["N", 0.5022, 0.8307, 0.0148], ["N", 0.5021, 0.3401, 0.0141], ["N", 0.668, 0.6716, 0.0127], ["N", 0.8385, 0.0044, 0.0132], ["N", 0.6677, 0.1688, 0.0152], ["N", 0.8314, 0.5015, 0.0125], ["N", 0.0084, 0.8366, 0.015], ["N", 0.0009, 0.3368, 0.0146], ["Ga", 0.1661, 0.6674, 0.0588], ["Ga", 0.3326, 0.0005, 0.0581], ["Ga", 0.1671, 0.168, 0.0584], ["Ga", 0.3322, 0.4978, 0.058], ["Ga", 0.5016, 0.8333, 0.0587], ["Ga", 0.5006, 0.3345, 0.0579], ["Ga", 0.6666, 0.6677, 0.057], ["Ga", 0.8338, 0.0007, 0.0573], ["Ga", 0.6678, 0.1676, 0.0584], ["Ga", 0.8329, 0.5, 0.0572], ["Ga", 0.0015, 0.8339, 0.0583], ["Ga", 0.0003, 0.3333, 0.0577], ["N", 0.0, 0.5, 0.0725], ["N", 0.1667, 0.8333, 0.0725], ["N", 0.0, 0.0, 0.0725], ["N", 0.1667, 0.3333, 0.0725], ["N", 0.3333, 0.6667, 0.0725], ["N", 0.3333, 0.1667, 0.0725], ["N", 0.5, 0.5, 0.0725], ["N", 0.6667, 0.8333, 0.0725], ["N", 0.5, 0.0, 0.0725], ["N", 0.6667, 0.3333, 0.0725], ["N", 0.8333, 0.6667, 0.0725], ["N", 0.8333, 0.1667, 0.0725], ["Ga", 0.0, 0.5, 0.1164], ["Ga", 0.1667, 0.8333, 0.1164], ["Ga", 0.0, 0.0, 0.1164], ["Ga", 0.1667, 0.3333, 0.1164], ["Ga", 0.3333, 0.6667, 0.1164], ["Ga", 0.3333, 0.1667, 0.1164], ["Ga", 0.5, 0.5, 0.1164], ["Ga", 0.6667, 0.8333, 0.1164], ["Ga", 0.5, 0.0, 0.1164], ["Ga", 0.6667, 0.3333, 0.1164], ["Ga", 0.8333, 0.6667, 0.1164], ["Ga", 0.8333, 0.1667, 0.1164], ["N", 0.1667, 0.6667, 0.1307], ["N", 0.3333, 1.0, 0.1307], ["N", 0.1667, 0.1667, 0.1307], ["N", 0.3333, 0.5, 0.1307], ["N", 0.5, 0.8333, 0.1307], ["N", 0.5, 0.3333, 0.1307], ["N", 0.6667, 0.6667, 0.1307], ["N", 0.8333, 1.0, 0.1307], ["N", 0.6667, 0.1667, 0.1307], ["N", 0.8333, 0.5, 0.1307], ["N", 0.0, 0.8333, 0.1307], ["N", 1.0, 0.3333, 0.1307], ["Ga", 0.1667, 0.6667, 0.1746], ["Ga", 0.3333, 1.0, 0.1746], ["Ga", 0.1667, 0.1667, 0.1746], ["Ga", 0.3333, 0.5, 0.1746], ["Ga", 0.5, 0.8333, 0.1746], ["Ga", 0.5, 0.3333, 0.1746], ["Ga", 0.6667, 0.6667, 0.1746], ["Ga", 0.8333, 1.0, 0.1746], ["Ga", 0.6667, 0.1667, 0.1746], ["Ga", 0.8333, 0.5, 0.1746], ["Ga", 0.0, 0.8333, 0.1746], ["Ga", 1.0, 0.3333, 0.1746], ["N", 0.0, 0.5, 0.1889], ["N", 0.1667, 0.8333, 0.1889], ["N", 0.0, 0.0, 0.1889], ["N", 0.1667, 0.3333, 0.1889], ["N", 0.3333, 0.6667, 0.1889], ["N", 0.3333, 0.1667, 0.1889], ["N", 0.5, 0.5, 0.1889], ["N", 0.6667, 0.8333, 0.1889], ["N", 0.5, 0.0, 0.1889], ["N", 0.6667, 0.3333, 0.1889], ["N", 0.8333, 0.6667, 0.1889], ["N", 0.8333, 0.1667, 0.1889], ["Ga", 0.0, 0.5, 0.2328], ["Ga", 0.1667, 0.8333, 0.2328], ["Ga", 0.0, 0.0, 0.2328], ["Ga", 0.1667, 0.3333, 0.2328], ["Ga", 0.3333, 0.6667, 0.2328], ["Ga", 0.3333, 0.1667, 0.2328], ["Ga", 0.5, 0.5, 0.2328], ["Ga", 0.6667, 0.8333, 0.2328], ["Ga", 0.5, 0.0, 0.2328], ["Ga", 0.6667, 0.3333, 0.2328], ["Ga", 0.8333, 0.6667, 0.2328], ["Ga", 0.8333, 0.1667, 0.2328], ["N", 0.1667, 0.6667, 0.2471], ["N", 0.3333, 1.0, 0.2471], ["N", 0.1667, 0.1667, 0.2471], ["N", 0.3333, 0.5, 0.2471], ["N", 0.5, 0.8333, 0.2471], ["N", 0.5, 0.3333, 0.2471], ["N", 0.6667, 0.6667, 0.2471], ["N", 0.8333, 1.0, 0.2471], ["N", 0.6667, 0.1667, 0.2471], ["N", 0.8333, 0.5, 0.2471], ["N", 0.0, 0.8333, 0.2471], ["N", 1.0, 0.3333, 0.2471], ["H", 0.3333, 1.0, 0.27], ["H", 0.1667, 0.1667, 0.27], ["H", 0.3333, 0.5, 0.27], ["H", 0.5, 0.8333, 0.27], ["H", 0.6667, 0.6667, 0.27], ["H", 0.6667, 0.1667, 0.27], ["H", 0.8333, 0.5, 0.27], ["H", 0.0, 0.8333, 0.27], ["H", 1.0, 0.3333, 0.27], ["O", 0.0517, 0.6638, 0.9079], ["O", 0.0151, 0.3614, 0.9123], ["O", 0.147, 0.3369, 0.669], ["Be", 0.7249, 0.9233, 0.7348], ["O", 0.7791, 0.5534, 0.9073], ["O", 0.186, 0.1458, 0.9081], ["O", 0.024, 0.15, 0.7113], ["Be", 0.8564, 0.61, 0.726], ["Be", 0.7767, 0.719, 0.7891], ["Be", 0.1989, 0.0397, 0.8349], ["Lu", 0.6057, 0.2909, 0.7643], ["O", 0.1501, 0.8678, 0.6689], ["O", 0.912, 0.0702, 0.9189], ["Be", 0.3849, 0.4692, 0.7295], ["Be", 0.2649, 0.0642, 0.8985], ["Be", 0.5422, 0.8859, 0.9445], ["O", 0.7018, 0.5344, 0.7207], ["O", 0.2713, 0.0514, 0.8646], ["Be", 0.8587, 0.5042, 0.6701], ["Be", 0.7637, 0.8519, 0.6875], ["O", 0.3881, 0.3407, 0.8575], ["Be", 0.9327, 0.7097, 0.8984], ["Be", 0.0011, 0.8233, 0.7934], ["Be", 0.9819, 0.2297, 0.9361], ["Be", 0.1042, 0.1607, 0.7966], ["Be", 0.9746, 0.6921, 0.8347], ["O", 0.9838, 0.8654, 0.9116], ["Be", 0.348, 0.6904, 0.9118], ["Be", 0.7596, 0.1525, 0.7463], ["Lu", 0.0068, 0.3558, 0.8045], ["N", 0.8649, 0.6372, 0.8038], ["Be", 0.9821, 0.8712, 0.9458], ["N", 0.8163, 0.1765, 0.9557], ["O", 0.3531, 0.4412, 0.7629], ["Be", 0.9333, 0.1109, 0.8435], ["O", 0.5013, 0.6002, 0.7159], ["O", 0.7366, 0.9853, 0.7007], ["Be", 0.0059, 0.0165, 0.9008], ["Be", 0.2545, 0.6855, 0.8474], ["Be", 0.7264, 0.6949, 0.8644], ["O", 0.6618, 0.4243, 0.849], ["Be", 0.251, 0.9226, 0.7527], ["Be", 0.2759, 0.2982, 0.8885], ["Be", 0.1858, 0.17, 0.9459], ["Lu", 0.9977, 0.941, 0.7387], ["Be", 0.1876, 0.8118, 0.8332], ["Be", 0.9771, 0.8789, 0.851], ["O", 0.6354, 0.6443, 0.7679], ["Be", 0.2471, 0.0053, 0.6864], ["Be", 0.0043, 0.2838, 0.8817], ["N", 0.8931, 0.8795, 0.7816], ["Be", 0.344, 0.7225, 0.7977], ["N", 0.6162, 0.7508, 0.6692], ["Be", 0.4586, 0.187, 0.9428], ["O", 0.4645, 0.8456, 0.9125], ["Be", 0.2514, 0.471, 0.8851], ["O", 0.1573, 0.3238, 0.8692], ["O", 0.5015, 0.4476, 0.6712], ["N", 0.3965, 0.0663, 0.9156], ["Be", 0.3746, 0.1527, 0.7309], ["O", 0.2624, 0.6211, 0.8806], ["O", 0.5016, 0.3921, 0.8019], ["Be", 0.6581, 0.6518, 0.7321], ["Be", 0.8779, 0.5329, 0.7822], ["N", 0.7089, 0.3538, 0.6727], ["Be", 0.01, 0.3422, 0.6709], ["O", 0.3391, 0.1946, 0.9596], ["Be", 0.3877, 0.9716, 0.804], ["O", 0.37, 0.2034, 0.763], ["Be", 0.1087, 0.6286, 0.8808], ["Be", 0.7346, 0.5614, 0.8274], ["Be", 0.0011, 0.7689, 0.6811], ["O", 0.9828, 0.7483, 0.7148], ["N", 0.0386, 0.3686, 0.754], ["Be", 0.8761, 0.017, 0.7854], ["O", 0.059, 0.0159, 0.9613], ["O", 0.1212, 0.1666, 0.7617], ["O", 0.2985, 0.6712, 0.6724], ["Lu", 0.4873, 0.8107, 0.6986], ["O", 0.9287, 0.5577, 0.7482], ["N", 0.9991, 0.4861, 0.6735], ["O", 0.3712, 0.9267, 0.7702], ["Be", 0.1473, 0.5369, 0.7512], ["O", 0.1699, 0.6476, 0.7244], ["Be", 0.6513, 0.1423, 0.9568], ["O", 0.3069, 0.1525, 0.6705], ["O", 0.6074, 0.8574, 0.841], ["Lu", 0.7219, 0.9528, 0.8808], ["O", 0.7195, 0.3067, 0.8891], ["Be", 0.2767, 0.2751, 0.7541], ["O", 0.2999, 0.3189, 0.7146], ["Be", 0.0691, 0.7025, 0.7384], ["N", 0.0942, 0.6493, 0.8459], ["Lu", 0.8453, 0.4008, 0.9301], ["Be", 0.5433, 0.5961, 0.6832], ["Be", 0.7014, 0.0757, 0.6808], ["N", 0.5608, 0.8497, 0.7465], ["O", 0.2179, 0.4049, 0.8149], ["O", 0.3432, 0.4415, 0.906], ["N", 0.5039, 0.9946, 0.9605], ["N", 0.4512, 0.6585, 0.7988], ["O", 0.2559, 0.0044, 0.7219], ["O", 0.485, 0.5193, 0.9574], ["O", 0.9506, 0.9945, 0.8636], ["Be", 0.1558, 0.6048, 0.6901], ["O", 0.82, 0.374, 0.7836], ["Be", 0.5698, 0.1915, 0.6871], ["Be", 0.4736, 0.9887, 0.8989], ["O", 0.6286, 0.2773, 0.9565], ["Be", 0.1273, 0.4615, 0.943], ["Be", 0.8015, 0.0222, 0.9449], ["Be", 0.5183, 0.9574, 0.7593], ["Be", 0.7266, 0.4449, 0.8809], ["Be", 0.7311, 0.1912, 0.8714], ["O", 0.8754, 0.6501, 0.6647], ["Be", 0.2508, 0.3176, 0.8377], ["Be", 0.3341, 0.4676, 0.9403], ["N", 0.0893, 0.8792, 0.8258], ["Be", 0.8223, 0.3122, 0.6896], ["N", 0.6739, 0.8627, 0.9532], ["N", 0.5404, 0.0342, 0.6752], ["O", 0.8397, 0.0693, 0.7534], ["Be", 0.0137, 0.2114, 0.7451], ["O", 0.2019, 0.8291, 0.9568], ["O", 0.2271, 0.1745, 0.8166], ["Be", 0.3515, 0.9515, 0.9443], ["Be", 0.1594, 0.2629, 0.6971], ["N", 0.9602, 0.1414, 0.8088], ["N", 0.0282, 0.5253, 0.9582], ["Be", 0.5099, 0.9165, 0.8445], ["Be", 0.9029, 0.084, 0.6875], ["O", 0.6859, 0.7492, 0.8915], ["N", 0.8578, 0.1972, 0.67], ["O", 0.7965, 0.283, 0.7246], ["N", 0.3502, 0.8337, 0.8268], ["O", 0.2123, 0.6005, 0.782], ["Be", 0.4013, 0.2946, 0.6899], ["Lu", 0.4919, 0.1943, 0.8598], ["O", 0.8642, 0.7285, 0.9601], ["Be", 0.6287, 0.4067, 0.6982], ["O", 0.776, 0.8114, 0.7222], ["Be", 0.906, 0.3925, 0.7485], ["O", 0.9182, 0.9569, 0.6708], ["Be", 0.2976, 0.5154, 0.7903], ["Be", 0.3799, 0.2247, 0.7998], ["Be", 0.5268, 0.4501, 0.8381], ["O", 0.6219, 0.113, 0.7619], ["Be", 0.0998, 0.6784, 0.9422], ["O", 0.4416, 0.1273, 0.8128], ["Be", 0.5478, 0.7349, 0.7698], ["N", 0.5718, 0.0457, 0.8693], ["N", 0.6369, 0.627, 0.8346], ["Be", 0.5632, 0.7146, 0.8263], ["N", 0.5087, 0.2557, 0.7121], ["O", 0.889, 0.7219, 0.8625], ["Be", 0.4969, 0.5217, 0.7857], ["N", 0.866, 0.1848, 0.8634], ["N", 0.1523, 0.3165, 0.9546], ["O", 0.2889, 0.5936, 0.9393], ["Lu", 0.6753, 0.6668, 0.9338], ["O", 0.1016, 0.8282, 0.7635]]}, "definitions": "The barrier for holes is the channel's valence edge less the insulator's, and that for electrons is the insulator's conduction edge less the channel's. By our own rule, the glass's valence edge passes over one filled level for every 20 anions, which in oxides usually puts it 0.2 to 0.7 eV under the highest, and with nitrogen can put it further. Its conduction edge passes over up to as many empty levels that are spread over fewer than ten atoms.", "run_times": ["r²SCAN and HSE06 on the channel's crystal (4 atoms): 11 s on 16 vCPUs (Intel Xeon).", "melt, quench and vibrations of the glass with PET-MAD, 6 runs (153 atoms): 3,536 to 4,282 s each on 4 vCPUs (AMD EPYC).", "r²SCAN relaxation of the glass in the DFT code, 6 runs (153 atoms): 124 to 313 s each on 16 vCPUs (AMD EPYC, Intel Xeon).", "levels of the glass in the DFT code, once with HSE06 and twice with dielectric-dependent PBE0, 6 runs (153 atoms): 223 to 587 s each on 16 vCPUs (AMD EPYC).", "melt and quench of the insulator on the channel with PET-MAD, 10 runs (329 atoms): 925 to 2,318 s each on 16 vCPUs (AMD EPYC, Intel Xeon).", "r²SCAN relaxation of the stack in the DFT code, 10 runs (419 atoms): 372 to 817 s each on 16 vCPUs (AMD EPYC)."]}